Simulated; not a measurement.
{"formula": "GeSi7", "space_group": "P-43m", "property": "point defect", "of": {"defect": "As on Ge's site"}, "method": {"name": "r²SCAN supercell at one k-point, searched from several starting structures in PBEsol, corrected for its size, and set against HSE06's band edges", "program": "VASP 6.6.1, with our DFT code for the band edges and the permittivity, and pydefect 0.10.1 for the correction", "known_error": "Twenty donors' levels were 0.15 eV from measured ones on average, but the seven deeper than 0.1 eV were 0.4 off and the worst 1.4; formation energies were 0.5 eV off for Schottky and Frenkel pairs, nearly all in halides, and a like calculation of neutral oxygen vacancies was 0.8 eV off."}, "notes": ["Charges from +1 to −1 were calculated, in a supercell of 48 atoms whose images lie 9.5 Å apart. There, at one mean-value k-point, away from Γ, VASP relaxed seven defect structures with PBEsol, and then, with r²SCAN, the best at each charge that the defect held. A relaxation stops, often at its first step in the second functional, once it is predicted to gain under 4 meV more in the first or 8 meV in the second, and that gain is counted. One that runs out of steps may have up to 50 meV left. The size correction (after Kumagai and Oba) uses a static permittivity of 12.0.", "Only the nearest neighbours are listed, so longer bonds may be left out."], "caution": "Some of these results are doubtful; see the notes after them.", "values": {"host_band_gap_eV": 0.97, "stable_charges": [1, 0], "transition_levels": [{"charges": "+1/0", "above_valence_band_eV": 0.94, "below_conduction_band_eV": 0.03, "kind": "shallow donor"}], "formation_energy_with_fermi_level_at_valence_band_top_eV": {"+1": -0.23, "0": 0.71}, "formation_energy_with_fermi_level_in_mid_gap_eV": 0.26, "growth_for_these_energies": {"favours_the_defect": "most", "chemical_potentials_from_elements_at_0_K_eV": {"As": -0.25, "Ge": 0.0}, "in_equilibrium_with": ["elemental Si", "solid SiAs (structure by analogy)"]}}, "structure": {"cell": {"a": 5.469}, "sites": [["Ge", "1a", 0, 0, 0], ["Si", "3c", 0, 0.5, 0.5], ["Si", "4e", 0.2525, 0.2525, 0.2525]], "relaxed_in": "r²SCAN", "starting_structure": "a calculated one from the Materials Project"}, "ground_state": {"method": "r²SCAN", "program": "our DFT code", "energy_above_hull_meV_per_atom": 4, "magnetic_order": "none"}, "notes_on_the_results": {"notes": ["Aligned by the mean electrostatic potential, HSE06's valence-band top lies 0.25 eV below r²SCAN's, and its conduction-band bottom 0.11 eV above r²SCAN's, whose gap is 0.61 eV with the supercell's settings. Unless it is said below, a deep level stays put while those edges move, so its depth changes by that edge's shift.", "The level (+1/0) is shallow: no deeper state of its electron was found by a search that began in PBEsol, and a hydrogen-like model with a calculated band mass of 0.34 free-electron masses binds it by roughly 0.032 eV.", "At a charge of +1, it has 4 Si at 2.42 Å, where Ge had 4 Si at 2.39 Å.", "These energies put the crystal 4 meV per atom above its competing phases of other formulas, which is within the functional's error, so it is taken as level with them, which narrows the chemical potentials' range or fixes them.", "At a charge of −1 the extra electrons spread widely from each of the search's usual starting structures that settled in PBEsol, whose conduction band lies too low. So three distorted starting structures were relaxed again at a k-point where that band lies 0.45 eV higher. None gave a settled structure with those electrons localised in the gap. A DX centre isn't ruled out.", "With the Fermi level less than 0.23 eV above the valence-band top its energy is below zero, so it would form until it had pushed the Fermi level back.", "The remaining notes are on the crystal's structure and ground state.", "At its size, the gap in r²SCAN is typically 20 to 40% too narrow, by our tests, and can be under half the real one."]}, "run_times": {"this_property": ["Our DFT code, r²SCAN single point (8 atoms, 54 k-points): 7 s on 4 vCPUs (Intel Xeon Platinum 8259CL).", "Our DFT code, HSE06 single point with band energies (8 atoms, 5×5×5 k-mesh, bands at 1 k-point): 12 s on 16 vCPUs (AMD EPYC).", "Our DFT code, r²SCAN single point with band energies (8 atoms, 108 k-points, bands at 4 k-points): 5 s on 4 vCPUs (AMD EPYC).", "Our DFT code, r²SCAN DFPT Γ-point phonons, permittivity and Born charges with their ground state (8 atoms, 256 k-points, further k-points of its own for the field's response): 77 s on 4 vCPUs (Intel Xeon 6975P-C).", "pydefect, finite-size charge corrections, 6 runs: 2 to 3 s each on 4 vCPUs (AMD EPYC), summing to 14 s.", "Its runs, timed or not, include those on the perfect crystal, and any on an element, but not those behind its hull of competing phases."]}}